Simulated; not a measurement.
{"formula": "MoI2", "space_group": "Cmce", "property": "relaxed structure and ground state", "method": {"name": "OFR2", "program": "VASP 6.6.1", "in_general": "The crystal is relaxed with density functional theory in VASP, a plane-wave PAW code, using OFR2, a meta-GGA functional that takes the density's Laplacian in place of the orbitals' kinetic energy, with spin. DFT starts from a learned potential's guess (PET-MAD or PET-OMat) where that lies near the starting structure, and from the starting structure too where the guess goes far. A few collinear magnetic orders are tried wherever a moment survives, and the relaxation keeps the starting symmetry unless such an order lowers it. All this is at 0 K, for perfectly ordered crystals, without zero-point energy, spin–orbit coupling, a Hubbard U or long-range dispersion forces. VASP gives the energies, forces and stresses, and our own optimiser moves the atoms and the cell, with the stress corrected for the finite cutoff. In our tests 14 of 17 magnets with up to four atoms gave a result, for 4 to 38 core-hours each, and most larger ones hadn't after three hours on 16 CPUs. Its stress missed its energy's slope by enough to move the volumes of elemental H, Mn and Fe by 4 to 5%, and its forces on Zr were noisy by up to 0.08 eV/Å. Two elements that it doesn't take here converged in it to energies that seem too low by over 0.1 eV per atom, and a compound could do the same.", "caveats": ["Spin–orbit coupling, which is left out, may narrow this gap. In our tests on 207 iodides, pooled over methods from PBE and r²SCAN to hybrids and G₀W₀, it took 0.2 eV off the gap in the median, and up to 0.5.", "In our tests this functional took one or more elements, which it isn't run on, to energies that seem too low by over 0.1 eV per atom. A compound could do the same."]}, "structure": {"cell": {"a": 16.199, "b": 12.618, "c": 12.613}, "sites": [["Mo", "8d", 0.1157, 0, 0], ["Mo", "8f", 0, 0.067, 0.1329], ["Mo", "8f", 0, 0.133, 0.9331], ["I", "8d", 0.2893, 0, 0], ["I", "8f", 0, 0.1553, 0.3447], ["I", "16g", 0.1206, 0.0695, 0.7906], ["I", "16g", 0.1208, 0.2092, 0.0694]], "relaxed_in": "OFR2", "starting_structure": "a measured one from the Crystallography Open Database", "before_relaxation": {"space_group": "Cmce", "cell": {"a": 15.803, "b": 12.562, "c": 12.562}, "sites": [["Mo", "8d", 0.1193, 0, 0], ["Mo", "8f", 0, 0.0654, 0.1356], ["Mo", "8f", 0, 0.1357, 0.9347], ["I", "8d", 0.2968, 0, 0], ["I", "8f", 0, 0.1505, 0.3492], ["I", "16g", 0.1233, 0.0736, 0.7915], ["I", "16g", 0.1237, 0.2086, 0.0733]]}}, "values": {"volume_Å3_per_atom": 35.81, "density_g_per_cm3": 5.41, "formation_energy_eV_per_atom": -0.429, "band_gap_eV": 1.79, "least_direct_gap_eV": 1.79, "magnetic_order": "none"}, "measured": ["Measured at an unlisted temperature: a = 15.803 Å, b = 12.562 Å and c = 12.562 Å (Zhurnal Neorganicheskoi Khimii 26, 1964, 1981; COD 1529547). The relaxed volume is 3.4% larger. In the measured cell, the relaxed fractional coordinates put every atom within 0.12 Å of its measured place."], "notes_on_the_results": {"notes": ["Relaxed MoI₂: space group Cmce, 36 atoms in the primitive cell, 35.81 Å³ per atom, 5.41 g/cm³", "Neighbours: Mo1, Mo2 and Mo3 have 4 Mo at 2.65 to 2.66 Å and 5 I at 2.77 to 2.89 Å. I1 has 1 Mo at 2.81 Å. I2 has 2 Mo at 2.89 Å (135° apart). I3 and I4 have 3 Mo at 2.77 to 2.78 Å.", "The strongest bonds, judged by their lengths, form layers, and the shortest contact between those is I–I at 4.04 Å.", "DFT ends in this structure both from the starting structure and from a learned potential's guess.", "Formation energy: −0.429 eV per atom, from bcc Mo (space group Im-3m) and solid I₂ (space group Cmce).", "Magnetism: no moments survive from a start with parallel spins.", "Band gap (OFR2): 1.79 eV, direct, at a point near k = (0, 0.48, 0.39). The conduction bands are as low at the zone-boundary point k = (0.5, 0.5, 0.5), to within 0.01 eV. Spin–orbit coupling, which is left out, may narrow this gap. In our tests on 207 iodides, pooled over methods from PBE and r²SCAN to hybrids and G₀W₀, it took 0.2 eV off the gap in the median, and up to 0.5. Here k is in the reciprocal axes of the conventional cell."]}, "run_times": {"this_calculation": ["The learned potential PET-MAD, first guess at the structure, which DFT may not use (36 atoms): 13 s on 4 vCPUs (Intel Xeon).", "VASP, OFR2 single point, 2 runs (36 atoms, 4 k-points, spin-polarised, light settings): 16 to 19 min each on 16 vCPUs (AMD EPYC).", "The learned potential PET-OMat, finite-difference Hessian to precondition DFT's relaxation, 3 runs (36 atoms): 10 to 12 s each on 4 vCPUs, summing to 32 s.", "VASP, OFR2 relaxation, 2 runs (36 atoms, 4 k-points): 93 min (4 steps) and 2.3 h (5 steps) on 16 vCPUs (AMD EPYC).", "VASP, OFR2 relaxation (36 atoms, 16 k-points, 3 steps): 51 min on 32 vCPUs (AMD EPYC).", "VASP, OFR2 single point with band energies (36 atoms, 8 k-points, bands at 72 k-points): 97 min on 16 vCPUs (AMD EPYC).", "Together these used 124 vCPU-hours."]}}